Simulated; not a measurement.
{"formula": "Zn2Sn2Sb3P", "space_group": "C2", "property": "band gap", "method": {"name": "HSE06, without phonons or spin–orbit coupling, but for the values that name the coupling", "program": "dft"}, "notes": ["The change that spin–orbit coupling makes to the gap is from HSE06 made self-consistent with it.", "In our tests on 16 gaps under 4 eV, HSE06 with the coupling was 0.2 eV narrower than measured on average, and it can be 1 eV narrower in an ionic crystal.", "The remaining notes are on the crystal's structure and ground state.", "The ground state's two gaps alone don't show whether spin–orbit coupling has inverted the bands."], "structure": {"cell": {"a": 13.664, "b": 6.128, "c": 6.107, "beta": 116.4}, "sites": [["Zn", "4c", 0.1146, 0, 0.8398], ["Sn", "4c", 0.1212, 0.4611, 0.3857], ["Sb", "2a", 0, 0.7526, 0], ["Sb", "4c", 0.2494, 0.7284, 0.7825], ["P", "2b", 0, 0.2132, 0.5]], "relaxed_in": "r²SCAN+rVV10", "starting_structure": "a calculated one from the Open Quantum Materials Database"}, "values": {"band_gap_eV": 0.64, "gap_type": "direct", "valence_top_at": "Γ", "conduction_bottom_at": "Γ", "least_direct_gap_eV": 0.64, "band_gap_with_spin_orbit_eV": 0.48, "gap_type_with_spin_orbit": "indirect, but nearly direct", "least_direct_gap_with_spin_orbit_eV": 0.49}, "ground_state": {"method": "r²SCAN+rVV10", "program": "dft", "energy_above_hull_meV_per_atom": 21, "band_gap_eV": 0.31, "band_gap_with_spin_orbit_eV": 0.18, "magnetic_order": "none"}, "notes_on_the_results": {"on_the_method": {"known_error": "In our tests on 27 semiconductors to which it gave under 1 eV, HSE06 missed the measured gap by 0.2 eV on average."}}, "run_times": {"this_property": ["HSE06 single point with band energies, 2 runs (8 atoms, bands at 2 k-points): 87 s (42 k-points) and 2.4 min (75 k-points) on 16 vCPUs (AMD EPYC).", "HSE06 single point (8 atoms, 32 k-points): 43 s on 16 vCPUs (AMD EPYC).", "HSE06+SOC single point with band energies, 2 runs (8 atoms, 42 k-points): 11 min (bands at 1 k-point) and 23 min (bands at 5 k-points) on 16 vCPUs (AMD EPYC).", "Together these used 10 vCPU-hours."]}}